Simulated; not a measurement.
{"material": "amorphous Hf₇₉Si₂₁ oxynitride with 7% N", "nominal_atomic_percent": {"Hf": 26.94, "N": 4.61, "O": 61.29, "Si": 7.16}, "how_its_cells_were_made": "The learned potential PET-MAD-S 1.6 cooled 6 melts of about 98 atoms (starting temperature 4100 to 4400 K) at 90 to 97 K/ps, with its pressure corrected to DFT's, to 45% of their starting temperature, and then to 300 K in a few ps. VASP, in r²SCAN+rVV10 without spin, then relaxed each glass's atoms and volume at 0 K. Springs kept the hot anions from pairing. So fast a quench leaves more disorder than a real glass has, and the composition may really crystallise or unmix.", "cell": "Number 1 of 6. One cell's values scatter about the glass's.", "atoms_in_the_cell": {"Hf": 26, "N": 4, "O": 60, "Si": 7}, "structure": {"method": "A learned potential's quench, last relaxed in r²SCAN+rVV10 by our DFT code.", "cubic_cell_side_angstrom": 10.609, "positions_angstrom": {"Hf": [[2.33, 0.3, 8.66], [6.96, 9.96, 1.01], [9.96, 4.12, 1.32], [4.66, 4.49, 8.55], [1.82, 5.08, 5.73], [3.21, 7.4, 8.16], [5.74, 7.53, 9.96], [9.61, 3.84, 6.6], [4.64, 1.56, 10.38], [10.2, 6.47, 3.68], [3.15, 9.37, 1.07], [2.59, 2.97, 2.48], [6.75, 6.72, 6.92], [7.57, 3.94, 3.71], [7.88, 2.72, 10.03], [10.36, 1.25, 4.22], [5.29, 4.38, 1.17], [7.05, 9.63, 4.66], [5.45, 1.46, 2.99], [9.34, 9.39, 9.21], [3.21, 0.02, 4.87], [0.92, 8.64, 6.1], [1.6, 4.06, 9.34], [0.67, 1.04, 0.69], [8.96, 5.71, 9.03], [6.25, 10.09, 7.92]], "N": [[6.97, 8.74, 6.49], [4.35, 2.56, 1.58], [7.11, 6.45, 8.9], [2.65, 0.59, 0.06]], "O": [[0.63, 4.52, 7.58], [1.31, 3.04, 0.67], [8.64, 5.64, 7.01], [3.12, 3.84, 6.88], [10.05, 7.71, 2.16], [7.11, 0.22, 2.8], [3.46, 1.61, 3.73], [6.73, 1.0, 10.4], [9.85, 10.34, 3.0], [4.9, 10.57, 1.28], [1.85, 6.77, 4.13], [1.79, 6.81, 6.76], [9.1, 9.68, 0.69], [1.5, 2.16, 8.18], [10.11, 9.69, 7.2], [8.68, 0.13, 5.24], [8.25, 4.53, 0.24], [1.13, 10.44, 5.09], [0.3, 0.09, 9.51], [1.05, 1.6, 2.69], [7.14, 7.95, 3.61], [5.82, 2.75, 4.56], [4.67, 7.19, 4.19], [2.07, 9.11, 7.88], [6.08, 8.22, 1.15], [5.9, 3.35, 10.01], [3.13, 9.39, 3.14], [0.04, 5.01, 10.25], [9.82, 7.54, 9.11], [6.77, 3.01, 2.15], [9.96, 1.75, 6.44], [6.35, 1.04, 6.56], [7.85, 3.23, 5.69], [2.77, 4.57, 3.86], [2.99, 8.62, 5.39], [5.05, 8.43, 8.23], [3.48, 3.12, 9.5], [7.22, 9.18, 9.56], [2.78, 5.61, 9.0], [8.27, 0.38, 8.12], [0.84, 5.3, 2.32], [5.01, 5.69, 10.29], [4.48, 0.36, 8.72], [5.82, 3.52, 7.26], [3.51, 8.15, 10.16], [3.24, 4.81, 1.52], [9.49, 2.2, 0.56], [9.29, 2.81, 3.48], [10.54, 4.98, 5.1], [4.72, 6.15, 7.29], [10.07, 7.84, 5.08], [1.05, 9.61, 1.31], [3.06, 7.22, 2.23], [6.1, 5.52, 2.63], [1.33, 2.81, 5.43], [8.85, 5.24, 2.8], [5.21, 10.45, 4.49], [6.81, 5.74, 4.97], [3.07, 1.06, 6.64], [8.8, 3.47, 8.46]], "Si": [[6.15, 6.67, 3.78], [10.17, 9.25, 1.89], [2.42, 5.74, 2.62], [2.24, 2.46, 6.72], [9.19, 0.37, 6.77], [3.21, 7.88, 3.86], [6.38, 2.58, 6.11]]}}, "density": {"method": "The volume that VASP's r²SCAN+rVV10 gave after the learned potential's quench.", "known_error": "It was 4% from the measured density (root mean square) in 45 oxide glasses and dense films.", "g_per_cm3": 8.14}, "thermal_conductivity": {"method": "Calculated by the harmonic theory of Allen and Feldman, in r²SCAN+rVV10 without spin, by our plane-wave PAW DFT code. That relaxed the cell's atoms again at its volume, to 0.003 eV/Å, and found its force constants by perturbation theory, at 500 eV and Γ. They were interpolated to 4×4×4 wavevectors, with the long-ranged forces of the Born charges. A mode's diffusivity sums its couplings to the others by the heat flux, and we gave that sum's delta function a Gaussian's standard deviation of 1.3 meV, which is four spacings of the lower half of the modes. The modes have Bose–Einstein statistics, and the structure is frozen at every temperature. Anharmonicity, the long free paths of sound waves, any electrons' heat and a film's interfaces are left out.", "known_error": "It usually reads low, and it failed its check on films. For about 55 bulk oxide glasses at room temperature, it gave a median 0.8 of the measured value, and 0.65 to 1.1 for eight in ten. About a quarter of those were measured as diffusivities, which we multiplied by our own heat capacities. For 19 oxide and nitride films the median was 0.8 too, but that range was 0.5 to 1.6, and it predicted the changes between one laboratory's films no better than assuming none. In–Zn and In–Ga–Zn oxides read 0.45 to 0.75, and no oxide of Hf or Zr could be checked. Other temperatures are nearly unchecked, and the cold values can be much lower still, as Si₃N₄'s was at 100 K.", "at_300_k_w_per_m_k": 0.757, "along_x_y_and_z_at_300_k_w_per_m_k": [0.734, 0.811, 0.728], "by_temperature_w_per_m_k": {"100 K": 0.376, "150 K": 0.514, "200 K": 0.62, "250 K": 0.699, "300 K": 0.757, "400 K": 0.832, "500 K": 0.876, "600 K": 0.902}}, "dielectric_response": {"method": "Perturbation theory in r²SCAN+rVV10 by our DFT code, on a shifted 2×2×2 mesh, with the ions' part from the harmonic modes at Γ. One soft mode can dominate that part in a cell.", "known_error": "These weren't themselves checked against measurements. In 356 oxide cells both constants were a median 2% above those of a method in VASP, whose static constant erred by about 25% against measured oxides. That one was 1.6 to 1.8 times too high for five of nine films with much La or Zr, and only 0.4 to 0.6 of the four highest measured constants, those of Nb₂O₅, SrTa₂O₆, LaLuO₃ and a bismuth borate.", "electronic_dielectric_constant": 4.12, "static_dielectric_constant": 17.3, "mean_born_charges_e": {"Hf": 4.89, "N": -3.01, "O": -2.33, "Si": 3.56}}, "run_times": ["r²SCAN+rVV10 relaxation, perturbation theory with a field and Allen–Feldman sums in our DFT code (97 atoms): 716 s on 16 vCPUs (AMD EPYC)."]}